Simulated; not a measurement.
{"step": "Ru(PF3)4* → Ru(PF3)3* + PF3*", "face": "RuAl(110)", "about": "Part of a network of reactions for the thermal atomic layer deposition of RuAl on itself. The slab was cut from the crystal at rev-vdW-DF2's lattice (a = 2.993 Å), and is 6.3 Å thick, with its lowest 50% of atoms held and Al and Ru outermost. In rev-vdW-DF2 its surface energy is 42% above that of the lowest face that was tried, (100), at chemical potentials midway between those of the film's equilibria with its two neighbouring solids. In rev-vdW-DF2's tests of this slab with Cl, CO and an adatom, a finer k-mesh than the energies' moved an energy of adsorption by up to 0.007 eV (0.4%), a wider cell (where the site was the same) by 0.01 eV (0.6%), and more held layers by 0.05 eV (2.7%), where the percentages are of those energies' mean size. The clean slab has no moment in rev-vdW-DF2, but r²SCAN+rVV10 has a magnetic state that is 1 meV an atom lower, which isn't used.", "method": "Plane-wave PAW DFT in our DFT code. rev-vdW-DF2 made the structures and vibrations, from starts that learned potentials proposed, and r²SCAN+rVV10, optB88-vdW and RPBE are single points on those structures. optB88-vdW is close kin to rev-vdW-DF2, so their agreement shows little, and RPBE has no dispersion, so it binds large fragments too weakly. A star marks what is adsorbed. Each fragment is alone in its cell on a clean face, where a film that grows is crowded and rough. Energies are electronic, with no zero-point energy unless they say so. The slab is Al56Ru56, with its lowest 56 atoms held, in a cell of 1.77 nm² by 25 Å, with a dipole correction. Its k-mesh is 2×2 shifted for structures and 3×3 shifted for energies, which are extrapolated from a Gaussian smearing of 0.2 eV. Each energy had a search for lower electronic states. rev-vdW-DF2's also tested for a magnet, and the other methods have spin only where it found one. Wavenumbers are with the slab held still, so by the reduced mass the stretch of a bond to one of its atoms is too low, by up to about half where that atom is much the lighter. Reactants and products are each at their lowest found, and apart, from runs that aren't among those timed here. Atoms count as bonded within 1.22 times the sum of their covalent radii plus 0.1 Å, and hollows of different stacking aren't told apart.", "search": "The learned potential PET-MAD began 18 scans and 40 guesses with the bonds half made, and refined the lowest, which it also tried at 24 other places. Another learned potential climbed from 32 copies of the lowest tops. DFT tried 3 of the lowest paths, and a lower one may exist. Moves between sites and conformers are taken to be faster than the step. One calculator jumped between all these structures, which is the likely cause of any warning on its trajectory's energy.", "known_errors": ["Against 15 barriers of small molecules on Ru, Rh, Ir and NiAl, derived from measurements (three are those of functionals that match molecular beams, one of them RPBE), the mean absolute error was 0.41 eV (46% of the mean size) in rev-vdW-DF2, 0.50 (55%) in r²SCAN+rVV10, 0.35 (39%) in optB88-vdW and 0.16 (18%) in RPBE. On average rev-vdW-DF2 put the 7 from the gas 0.56 eV (77%) too low, the 5 splittings on the surface 0.29 eV (31%) too low and the 3 recombinations 0.28 eV (22%) too high. In rev-vdW-DF2, 29 differences between them of over 0.2 eV (0.87 on average) were 58% off, and 86% had the right sign. So rev-vdW-DF2 missed our pass mark (0.2 eV and 25%, with differences under 50% off and 85% right in sign). RPBE met it. Trends between faces are barely tested. No measured case had a halogen, a precursor or a large ligand, or was on Mo or a silicide.", "In all 26 whole reactions that were checked against tabulated enthalpies (of metal halides, carbonyls and RuO₄), all four methods put the way from the gaseous precursor to the film too far uphill, by a mean 1.6 to 1.9 eV a molecule (47% to 57% of the mean size). Their spread doesn't show this error, and how it's shared among the steps is unknown.", "A random 162 steps were searched again on PET-MAD alone, about three times as hard and from another seed. In rev-vdW-DF2 its top was over 0.1 eV lower (about 14% of a typical barrier) in 24, and that much higher in 11. Only 10 of the lower ones were converged saddles that lead to the products, and those were at most 0.5 eV lower.", "As a test of the program alone, VASP made r²SCAN+rVV10 single points on the same structures for 1099 steps of smaller fragments without spin. Its barriers differed from our DFT code's by a mean 0.004 eV (0.6% of their mean size), and by at most 0.03."], "outcome": "The top is a saddle that was converged on DFT's forces, with a negative curvature along its mode. DFT relaxations from its two sides gave the structures before and after it. Those could stop at 0.05 eV/Å, so either may be a shelf and no true minimum.", "top_above_the_reactants_eV": {"rev-vdW-DF2": 0.46, "r²SCAN+rVV10": 0.55, "optB88-vdW": 0.42, "RPBE": 0.32, "range": "0.23 eV, 53% of their mean size (0.13 eV without RPBE)"}, "reaction_energy_eV": {"rev-vdW-DF2": -0.76, "r²SCAN+rVV10": -0.7, "optB88-vdW": -0.78, "RPBE": -1.2, "range": "0.50 eV, 58% of their mean size (0.08 eV without RPBE)", "signs": "agree"}, "rates": {"about": "By transition-state theory, at kT/h over the highest in free energy of the top and the two sides, with no tunnelling, diffusion or count of equivalent paths. Where two fragments meet, a constant is per site, and is to be multiplied by both coverages. The adsorbate's atoms vibrate harmonically on a rigid slab, with imaginary modes and those under 50 cm⁻¹ raised to that, which understates the entropy of what is loosely bound.", "°C": [200, 300, 400], "forward": {"rev-vdW-DF2_zero_point_change_to_the_top_eV": 0.01, "rev-vdW-DF2_prefactor_over_the_top_at_300_°C_per_s": "9.1e+12", "log10_rate_constant_per_s": {"rev-vdW-DF2": [8.0, 8.8, 9.5], "r²SCAN+rVV10": [7.0, 8.1, 8.8], "optB88-vdW": [8.4, 9.2, 9.7], "RPBE": [9.4, 10.0, 10.5], "range": [2.4, 1.9, 1.7], "range_without_RPBE": [1.4, 1.1, 0.9]}}, "backward": {"rev-vdW-DF2_zero_point_change_to_the_top_eV": 0.01, "rev-vdW-DF2_prefactor_over_the_top_at_300_°C_per_s": "1.0e+11", "log10_rate_constant_per_s": {"rev-vdW-DF2": [-2.0, 0.2, 1.8], "r²SCAN+rVV10": [-2.3, 0.0, 1.6], "optB88-vdW": [-1.9, 0.3, 1.9], "RPBE": [-5.3, -2.5, -0.5], "range": [3.4, 2.8, 2.4], "range_without_RPBE": [0.4, 0.3, 0.3]}}}, "in_rev-vdW-DF2": {"apart": {"Ru(PF3)4*": "Ru to 1 Al and 2 Ru; P to 1 Ru (×2); F to 1 Ru (×2)", "Ru(PF3)3*": "Ru to 2 Al and 2 Ru; P to 1 Ru", "PF3*": "P to 1 Ru"}, "along_the_path": {"before": {"eV_against_the_top_on_the_structures_mesh": -0.08, "parting_Ru1–P11_Å": 2.56, "bonded": "Ru to 1 Al and 2 Ru; P to 1 Al and 1 Ru; F to 1 Al; F to 1 Ru; P to 1 Ru"}, "top": {"eV_against_the_top_on_the_structures_mesh": 0.0, "parting_Ru1–P11_Å": 2.91, "bonded": "Ru to 1 Al and 2 Ru; P to 1 Ru (×2); F to 1 Ru"}, "after": {"eV_against_the_top_on_the_structures_mesh": -1.01, "parting_Ru1–P11_Å": 4.46, "bonded": "Ru to 2 Al and 2 Ru; P to 1 Ru"}}, "at_the_top": {"bonds_to_the_slab_Å": {"Ru1–Ru(s)": [2.59, 2.91], "Ru1–Al(s)": [2.98], "P3–Ru(s)": [2.78], "F10–Ru(s)": [2.29], "P11–Ru(s)": [2.2]}, "own_bonds_Å": {"Ru1–P3": 2.21, "F2–P3": 1.62, "P3–F4": 1.61, "P3–F5": 1.64, "Ru1–P7": 2.21, "F6–P7": 1.58, "P7–F8": 1.57, "P7–F9": 1.59, "Ru1–P11": 2.91, "F10–P11": 1.7, "P11–F12": 1.6, "P11–F13": 1.6, "Ru1–P15": 2.21, "F14–P15": 1.58, "P15–F16": 1.58, "P15–F17": 1.57}, "bader_charge_e": -0.71, "bader_charges_e": {"Ru1": -0.12, "F2": -0.81, "P3": 2.16, "F4": -0.79, "F5": -0.84, "F6": -0.79, "P7": 2.39, "F8": -0.78, "F9": -0.8, "F10": -0.78, "P11": 2.04, "F12": -0.8, "F13": -0.8, "F14": -0.8, "P15": 2.39, "F16": -0.79, "F17": -0.78}, "work_function_eV": {"clean": 4.91, "with_it": 5.4}, "d_band_centre_of_the_bonded_atoms_when_clean_eV": -0.83, "largest_move_of_a_slab_atom_Å": 0.32, "wavenumbers_cm-1": "59i 17 27 34 46 48 61 64 76 89 95 102 116 132 141 182 186 196 205 206 207 210 216 219 273 286 296 309 342 350 362 365 379 385 406 487 489 499 510 513 666 706 726 758 762 793 811 817 826 838 871", "structure_Å": "Ru1 0.00 0.00 2.35; F2 2.37 2.61 2.54; P3 1.92 1.05 2.64; F4 2.21 1.06 4.22; F5 3.38 0.36 2.37; F6 2.20 -1.82 3.86; P7 0.64 -1.68 3.64; F8 0.20 -1.83 5.14; F9 0.41 -3.18 3.17; F10 -3.95 -2.36 2.21; P11 -2.56 -1.38 2.27; F12 -2.07 -2.30 3.49; F13 -3.38 -0.31 3.13; F14 -2.18 2.10 3.51; P15 -1.01 1.13 3.96; F16 -0.18 2.22 4.75; F17 -1.70 0.47 5.21; Al(s) 0.76 -1.75 0.06; Ru(s) 0.88 0.85 0.06; Ru(s) -1.76 -1.00 0.26; Ru(s) -4.13 -2.68 -0.05"}}, "notes": ["Whatever has over nine atoms other than H is in a wider cell than the rest. Each energy is taken against its own cell's clean slab."], "run_times": ["a search for a fragment's poses with the learned potential PET-MAD (129 atoms): 1,884 s on 16 vCPUs (AMD EPYC).", "a search for a step's saddles with the learned potential PET-MAD (129 atoms): 2,692 s on 16 vCPUs (Intel Xeon).", "rev-vdW-DF2 search for a saddle and its ends in our DFT code, with the learned potential PET-MAD choosing the steps (129 atoms): 17,499 s on 16 vCPUs (Intel Xeon).", "rev-vdW-DF2 relaxation of a slab in our DFT code (112 atoms): 59 s on 16 vCPUs (Intel Xeon).", "rev-vdW-DF2 single point on a slab in our DFT code, with a search for lower electronic states, 3 runs (112 to 129 atoms): 43 to 1,091 s each on 16 vCPUs (AMD EPYC, Intel Xeon).", "r²SCAN+rVV10 single point on a slab in our DFT code, with a search for lower electronic states, 2 runs (112 to 129 atoms): 177 to 420 s each on 16 vCPUs (AMD EPYC, Intel Xeon).", "optB88-vdW single point on a slab in our DFT code, with a search for lower electronic states, 2 runs (112 to 129 atoms): 65 to 302 s each on 16 vCPUs (AMD EPYC, Intel Xeon).", "RPBE single point on a slab in our DFT code, with a search for lower electronic states, 2 runs (112 to 129 atoms): 69 to 71 s each on 16 vCPUs (AMD EPYC).", "searches for saddles and their ends with a learned potential, and not DFT (129 atoms): 59 s on one shared H100.", "rev-vdW-DF2 force constants of an adsorbate by finite differences in our DFT code, 3 runs (129 atoms): 931 to 1,421 s each on 16 vCPUs (AMD EPYC, Intel Xeon)."]}